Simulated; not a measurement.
{"formula": "NaAlTe2", "space_group": "I4/mcm", "property": "large polarons", "method": {"name": "r²SCAN+rVV10, by Fröhlich's model and Feynman's solution of it, from the band masses, the Born charges and the vibrations at Γ, with the response to a field in r²SCAN", "program": "dft", "known_error": "In our tests on six simple semiconductors and halides, the electrons' coupling lay within 20% of the value that follows from measurements in five (listed by Devreese, arXiv:cond-mat/0004497) and was half of it in CuCl (whose measured phonon we took from memory), and holes, edges of d or f bands and compounds of Pb, Bi or Po weren't tested."}, "notes": ["Spin–orbit coupling is left out. Where an edge is made of the levels of Te, other than s levels, it can change that carrier's mass severalfold, and the other values change with the mass.", "Masses are in electron masses, at the polar phonons' energy from each band edge, and α is the Fröhlich coupling. The model leaves out short-range forces, which can trap a carrier whatever its α.", "Here k is in the reciprocal vectors of the cell that is given.", "The remaining notes are on the crystal's structure and ground state.", "The gap in r²SCAN+rVV10 is typically 20 to 30% too narrow, by our tests."], "caution": "Some of these results are doubtful; see the notes after them.", "values": {"electron_frohlich_coupling": 1.23, "electron_polaron_binding_meV": 25, "electron_polaron_mass_m_e": 0.38, "hole_frohlich_coupling": null, "hole_polaron_binding_meV": null, "hole_polaron_mass_m_e": null, "mean_longitudinal_polar_phonon_meV": 20}, "structure": {"cell": {"a": 8.2, "c": 6.823}, "sites": [["Na", "4a", 0, 0, 0.25], ["Al", "4b", 0, 0.5, 0.25], ["Te", "8h", 0.1738, 0.6738, 0]], "relaxed_in": "r²SCAN+rVV10", "starting_structure": "a calculated one from the Materials Project"}, "ground_state": {"method": "r²SCAN+rVV10", "program": "dft", "energy_above_hull_meV_per_atom": 0, "magnetic_order": "none"}, "notes_on_the_results": {"notes": ["ε∞ is 6.62 and ε₀ is 14.4, and 1/ε∞ − 1/ε₀, as a mean over directions, is 0.0817. The longitudinal polar modes that screen most lie between 10 and 41 meV. One mean stands for them only roughly.", "Electrons, at the zone-boundary point k = (1, 0, 0): the conductivity mass is 0.30, and α uses ⟨√m⟩² = 0.31. Summed over the polar modes, α is 1.23, and with a mean phonon of 20 meV the length √(ħ/2mω) is 25.0 Å. The polaron is bound by 24.9 meV, and its mass is 0.38.", "Holes, at the zone-boundary point k = (1, 0, 0): the conductivity mass is 0.68, and α uses ⟨√m⟩² = 0.76. Summed over the polar modes, α is 1.91, and with a mean phonon of 20 meV the length √(ħ/2mω) is 15.8 Å. The polaron is bound by 39.2 meV, and its mass is 1.0. With the band's anisotropy, the coupling is taken to add to the polaron's mass as α = 2.20 would in a round band. By direction and band, the masses run from about 0.50 to 2.4 or more, so one mass stands for them only roughly. None of these numbers for the holes counts as a value, since in r²SCAN+rVV10 another valley at a point near k = (0.27, 0.27, 0), or a flat stretch of the band, lies within 0.05 eV of their edge, and the model leaves that out."]}, "run_times": {"this_property": ["r²SCAN+rVV10 finite-difference Γ-point phonons with their ground state (8 atoms, 4×4×4 k-mesh): 87 s on 4 vCPUs (Intel Xeon Platinum 8488C).", "r²SCAN DFPT permittivity and Born charges with their ground state (8 atoms, 4×4×4 k-mesh, further k-points of its own for the field's response): 52 s on 4 vCPUs (Intel Xeon 6975P-C).", "r²SCAN+rVV10 single point with band energies, 2 runs (8 atoms, 45 k-points): 6 s (bands at 8 k-points) and 14 s (bands at 49 k-points) on 4 vCPUs (Intel Xeon).", "Together these used 11 vCPU-minutes."]}}